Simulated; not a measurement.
{"formula": "Tl3Cu2PdF9", "space_group": "P-3m1", "property": "relaxed structure and formation energy", "method": {"name": "r²SCAN", "program": "our DFT code", "known_error": "On oxides and halides in our tests, it missed measured formation enthalpies by 0.07 eV per atom and volumes by 1% on average. Its competing phases and elements may have used any of our builds. Put on one zero, their energies agreed within 0.13 meV per atom in nine of ten, but about one magnetic run in fifty ended in another state."}, "notes": ["A learned potential took the relaxation's first steps, and DFT finished it. No distortion of lower symmetry was looked for, except any that an order of spins or orbitals brings, so the crystal may be unstable against one.", "The values with spin–orbit coupling rest on a further run, with no atom moved and the spins started along c. All the others leave it out. In our tests on six compounds, our DFT code and VASP differed by 0.01 eV per atom on average in the coupling's effect on the formation energy.", "The hull is built from a list of measured and predicted phases of these elements, in the same method. Most of those were relaxed by a learned potential and then loosely by DFT, which in a few left the potential's cell as it was.", "In our tests the cohesive energies of 22 transition metals missed by 0.4 eV per atom on average, and a compound carries its elements' errors in proportion.", "Without spin–orbit coupling, which lowers free atoms of Tl, Pb, Bi and Po, the cohesive energy is too high.", "The states at the Fermi level are averaged over about 0.1 eV.", "A label such as Tl1 counts that element's sites, in the structure's order.", "Our list of phases has no other structure of this formula, so none was compared.", "Without a U, r²SCAN can turn an insulating oxide or halide with moments into a metal.", "r²SCAN can give a metal moments that are too large, or that the real one lacks, and can choose the wrong order."], "caution": "Some of these results are doubtful; see the notes after them.", "structure": {"cell": {"a": 5.868, "c": 7.203}, "sites": [["Tl", "1a", 0, 0, 0], ["Tl", "2d", "1/3", "2/3", 0.3332], ["Cu", "2d", "1/3", "2/3", 0.8431], ["Pd", "1b", 0, 0, 0.5], ["F", "3e", 0.5, 0, 0], ["F", "6i", 0.1723, 0.8277, 0.6763]], "relaxed_in": "r²SCAN", "before_relaxation": {"source": "a calculated one from the Alexandria database", "space_group": "P-3m1", "cell": {"a": 5.959, "c": 7.3}, "sites": [["Tl", "1a", 0, 0, 0], ["Tl", "2d", "1/3", "2/3", 0.3269], ["Cu", "2d", "1/3", "2/3", 0.8392], ["Pd", "1b", 0, 0, 0.5], ["F", "3e", 0.5, 0, 0], ["F", "6i", 0.1707, 0.8293, 0.6725]]}}, "values": {"formation_energy_eV_per_atom": -1.808, "energy_above_hull_meV_per_atom": 24, "cohesive_energy_eV_per_atom": 3.54, "band_gap_eV": 0.0, "states_at_fermi_level_per_eV_per_atom": 0.19, "unenhanced_sommerfeld_coefficient_mJ_per_K2_per_mol_of_atoms": 0.44, "density_g_per_cm3": 7.87, "volume_Å3_per_atom": 14.32, "magnetic_order": "ferrimagnetic", "kind_of_order_is_decided_in_this_method": true, "net_moment_μB_per_formula_unit": 0.0, "formation_energy_with_spin_orbit_eV_per_atom": -1.769, "band_gap_with_spin_orbit_eV": 0.0, "states_at_fermi_level_with_spin_orbit_per_eV_per_atom": 0.19, "dimensions_of_bonding": 3, "is_polar": false, "nearest_neighbours_Å": {"Cu–F": 2.03, "Pd–F": 2.16, "Tl–F": 2.92}, "neighbours": {"Tl1": "12 F (6 at 2.92 and 6 at 2.93 Å) [TlF₁₂ cuboctahedron]", "Tl2": "12 F (9 at 2.94 and 3 at 2.96 Å) [TlF₁₂ cuboctahedron]", "Cu": "6 F (3 at 2.03 and 3 at 2.04 Å) [CuF₆ octahedron]", "Pd": "6 F at 2.16 Å [PdF₆ octahedron]", "F1": "2 Cu at 2.04 Å (180° apart) and 4 Tl (2 at 2.93 and 2 at 2.94 Å)", "F2": "1 Cu at 2.03 Å, 1 Pd at 2.16 Å (Cu–F–Pd 180°) and 4 Tl (1 at 2.92, 2 at 2.94 and 1 at 2.96 Å)"}, "shortest_distances_of_other_pairs_Å": {"Tl–Cu": 3.53, "Tl–Pd": 3.59}, "lowest_mixture_of_other_formulas": [{"formula": "TlCuF3", "space_group": "I4/mcm", "share_of_atoms": 0.667, "formation_energy_eV_per_atom": -1.91, "structure_is_from": "our own calculations"}, {"formula": "TlPdF3", "space_group": "Pm-3m", "share_of_atoms": 0.333, "formation_energy_eV_per_atom": -1.678, "structure_is_from": "the Materials Project"}], "energy_above_that_mixture_meV_per_atom": 24}, "notes_on_the_results": {"notes": ["Through its 12 F, Tl1 shares faces with 6 Tl, 6 Cu and 2 Pd, and corners with 12 Tl. Through its 12 F, Tl2 shares faces with 6 Tl, 5 Cu and 3 Pd, and corners with 12 Tl. Through its 6 F, Cu shares faces with 8 Tl, and corners with 3 Cu (Cu–F–Cu 180°) and 3 Pd. Through its 6 F, Pd shares faces with 8 Tl, and corners with 6 Cu.", "The formation energy is relative to hcp Tl, fcc Cu, fcc Pd (ferromagnetic in r²SCAN, unlike the real metal; the moments lower that metal by about 10 meV per Pd atom) and F₂ molecules.", "The Cu ions lie on a symmetry axis and, by a rough count from the net moment, may have their d level partly filled, and no run started from a Jahn–Teller distortion that alternates from ion to ion. So r²SCAN could have missed a gap that needs such a distortion, or an order of the orbitals or charges.", "Its Fermi level lies about 0.6 eV above a gap of about 0.4 eV, with 2 electrons between them for every 15 atoms."]}, "run_times": {"relaxation_and_ground_state": ["The learned potential PET-MAD, first guess at the structure, which DFT may not use (15 atoms): 19 s on 4 vCPUs (AMD EPYC).", "Our DFT code, r²SCAN single point, 6 runs (15 atoms): from 18 s (4×4×4 k-mesh, spin-polarised) to 38 s (100 k-points, spin-polarised, light settings) on 4 vCPUs (Intel Xeon), summing to 2.8 min.", "Our DFT code, r²SCAN single point, 6 runs (30 atoms, spin-polarised, light settings): from 10 s (50 k-points) to 29 s (72 k-points) on 16 vCPUs (Intel Xeon), summing to 2.1 min.", "Our DFT code, r²SCAN relaxation, 4 runs (15 atoms, spin-polarised): from 19 s (525 k-points, 2 steps) to 56 s (240 k-points, 7 steps) on 16 vCPUs (Intel Xeon), summing to 2.7 min.", "Our DFT code, r²SCAN single point with band energies, 3 runs (15 atoms, 525 k-points, spin-polarised): from 21 s (bands at 42 k-points) to 31 s (bands at 117 k-points) on 16 vCPUs (Intel Xeon), summing to 77 s.", "Our DFT code, r²SCAN single point with density of states (15 atoms, 100 k-points, 800-point k-mesh for the density of states, spin-polarised): 24 s on 16 vCPUs (Intel Xeon).", "Our DFT code, r²SCAN+SOC single point with density of states (15 atoms, 100 k-points, 800-point k-mesh for the density of states): 30 s on 16 vCPUs (AMD EPYC).", "Together these used 2.1 vCPU-hours."]}}